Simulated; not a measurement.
{"material": "HfO2 with Sc on 6.25% of the cation sites and compensating vacancies on 1.56% of the O sites, as a (111) film at +2% biaxial strain", "series": ["Fluorite oxides with 2 Sc on cation sites and 1 anion vacancy, in a cell of 32 formula units, as a (111) film at +2% strain: the host changes", "HfO2 with 2 X on cation sites and 1 anion vacancy, in a cell of 32 formula units, as a (111) film at +2% strain: the element X changes", "HfO2 with 2 Sc on cation sites and 1 anion vacancy, in a cell of 32 formula units, as a (111) film: the strain changes", "HfO2 with 2n Sc on cation sites and n anion vacancies, in a cell of 32 formula units, as a (111) film at +2% strain: the number n changes"], "method": "Plane-wave PAW DFT in our DFT code, with static nuclei, in a neutral periodic cell of 32 formula units, Hf30Sc2O63. Structures were searched with the learned potential PET-MAD, which also proposed the steps, and relaxed on r²SCAN+rVV10's forces at the k-point (¼, ¼, ¼). Values in r²SCAN, PBEsol and LDA are each relaxed again in that functional, on its own lattice, and HSE06's are single points on the r²SCAN+rVV10 structures. Energies, gaps and charges are taken on four k-points that include Γ, after a search for lower electronic states, which also tries spin in the main method, and in the others if the gap is narrow. A gap is between the last filled and the first empty level there, a defect's included. The smooth cutoff is centred at 570 eV, or 510 eV in HSE06. The film is a bulk cell with no surfaces, whose plane is held at this strain from the same composition's stress-free polar phase (positive is tensile). It can stretch and shear out of that plane. The polar phase's long axis is a, its polar and spacer layers alternate along b, and its polar axis is c. Space groups are those of the pure oxides. The starting state was tested for a plateau by relaxing its atoms further, towards 0.001 eV/Å, and then its cell if they moved, and any fall of over 0.5 meV per formula unit was kept. The reversed states and any minimum on a route weren't tested so. The cations are in one fixed quasi-random arrangement. Coordinations are Hoppe's effective ones, with their weighted bond lengths. The dopants' and vacancies' sites aren't searched again in the reversed state, so it can differ in energy. Uniform reversal is a climbing elastic band on which the rows of anions along c are held in step, as is the ions' net shift along a and b. The atoms are otherwise free. A barrier is its top over the starting state. That top wasn't tested for a second unstable direction, so a lower way may lie beside it. The polarisation is half the charge that a reversal moves along c, by Berry phases. Those phases, and the images' and the reversed state's energies, are at (¼, ¼, ¼). The steepest slope is the field along c at which the band's own path would run downhill throughout. Nothing is relaxed in a field, so it only estimates the intrinsic coercive field. Real films switch by nuclei and moving walls, at lower fields. The free path holds no atoms, and its barrier depends on the cell's size. It was searched with PET-MAD, on which its way between the saddles rests. The other methods have only the saddle that is highest in the main one.", "known_errors": ["The checks against measurements give mean differences, for r²SCAN+rVV10 unless another method is named. Our marks were set beforehand. A value's is in brackets, and changes between compositions or stresses have to be within 50% of their size, with 80% going the right way.", "The polarisation by the tetragonal route, against spontaneous ones inferred from Y-doped HfO2 films: 12% off on 3 values (mark 20%). This met our marks.", "That polarisation, against √3 times the remanent one of (111) HfO2 films with Ce, Y or Zr: 2.1 times as large on 5 values (mark 20%); the changes are 46% off; 2 of 2 go the right way. This missed our marks. A remanent value counts only the part of a film that is polar and switches.", "The steepest slope of a uniform reversal's energy against its polarisation, on the route where it's least, against the coercive fields along c of (111) HfO2 films with Ce, Y or Zr: 7.7 times as large on 5 values (mark 50%). This missed our marks. Films switch by nuclei and moving walls.", "Barriers have no measured values. Other dopants weren't checked, nor the effects of vacancies or strain.", "VASP's r²SCAN+rVV10 differs by 4% on 22 barriers (of 74 meV per formula unit on average).", "In undoped crystals, on 24 barriers (of 106 meV per formula unit on average), the differences from the RPA are 5% for r²SCAN+rVV10, 7% for r²SCAN, 5% for PBEsol, 9% for LDA and 12% for HSE06.", "The free path is searched twice, the second time harder, and the lower sound one is kept. ", "Our DFT code warns that the Berry phases' mesh is coarse, but 2×2×4 k-points changed 15 polarisations by 0.3% at most.", "Another quasi-random arrangement of the dopants changed 48 uniform barriers by 11% on average, and 37 meV per formula unit at most."], "doubts": ["Some of these results are doubtful; see the notes after them."], "starting_state": {"r²SCAN+rVV10": {"a_b_c_A": [5.269, 5.056, 5.094], "angles_deg": [91.4, 91.4, 91.4], "volume_per_cation_site_A3": 33.89, "by_element": {"Sc": {"coordination": 6.0, "bond_A": 2.142, "bader_charge_e": 2.12}, "Hf": {"coordination": 6.6, "bond_A": 2.137, "bader_charge_e": 2.73}, "O": {"coordination": 3.4, "bond_A": 2.138, "bader_charge_e": -1.37}}, "mean_anion_shifts_from_fluorite_A": {"tetragonal_along_a": 0.349, "polar_along_c": 0.25, "antipolar_along_c": 0.256}, "mean_stress_in_the_plane_GPa": 6.7}, "gap_eV": {"r²SCAN+rVV10": 3.97, "HSE06": 5.14}}, "uniform_reversal": {"by the tetragonal structure": {"motion": "The threefold oxygens go back through their fluorite sites, and the same layers end polar.", "barrier_meV_per_formula_unit": {"r²SCAN+rVV10": 53.7, "r²SCAN": 51.9, "PBEsol": 50.5, "LDA": 50.5, "HSE06": 54.2}, "polarisation_uC_per_cm2": {"r²SCAN+rVV10": 45.2, "r²SCAN": 43.1, "PBEsol": 45.8, "LDA": 48.5}, "steepest_slope_as_a_field_there_and_back_MV_per_cm": {"r²SCAN+rVV10": [11.3, 12.3], "r²SCAN": [10.3, 11.7], "PBEsol": [10.9, 11.5], "LDA": [10.7, 13.0]}, "reversed_state's_energy_meV_per_formula_unit": {"r²SCAN+rVV10": 8.1, "r²SCAN": 8.5, "PBEsol": 7.7, "LDA": 7.6}, "r²SCAN+rVV10": {"band": "It began as a straight one by the undistorted tetragonal structure, since a band by way of the relaxed tetragonal minimum was higher.", "polarisation_normal_to_the_film_uC_per_cm2": 25.6, "anions'_mean_travel_against_the_cations_A": 0.501, "effective_charge_of_an_anion_over_that_travel_e": -1.94, "images": {"charge_switched_uC_per_cm2": [0.0, 6.2, 12.7, 20.1, 28.1, 35.6, 43.5, 50.3, 60.9, 70.1, 78.1, 84.5, 90.3], "energy_meV_per_formula_unit": [0.0, 6.5, 21.5, 36.4, 44.5, 45.5, 43.6, 48.6, 53.5, 47.6, 30.9, 15.0, 8.1], "largest_force_left_eV_per_A": 0.05}}, "top": {"r²SCAN+rVV10": {"a_b_c_A": [5.226, 5.086, 5.064], "angles_deg": [91.4, 92.2, 91.5], "volume_per_cation_site_A3": 33.6, "by_element": {"Sc": {"coordination": 6.1, "bond_A": 2.14, "bader_charge_e": 2.13}, "Hf": {"coordination": 6.2, "bond_A": 2.123, "bader_charge_e": 2.73}, "O": {"coordination": 3.2, "bond_A": 2.126, "bader_charge_e": -1.37}}, "mean_anion_shifts_from_fluorite_A": {"tetragonal_along_a": 0.299, "polar_along_c": -0.083, "antipolar_along_c": -0.086}, "mean_stress_in_the_plane_GPa": 3.5}, "gap_eV": {"r²SCAN+rVV10": 4.37, "HSE06": 5.54}}}, "with the layers changing roles": {"motion": "The spacer layers turn polar as the polar ones turn into spacers. Halfway is the Pbcn structure, or the tetragonal one where the antipolar shift vanishes.", "barrier_meV_per_formula_unit": {"r²SCAN+rVV10": 75.3, "r²SCAN": 51.0, "PBEsol": 72.4, "HSE06": 45.3}, "HSE06_along_the_band": {"about": "The r²SCAN+rVV10 top is image 7, where the start is 0. HSE06 was run on each inner image whose r²SCAN+rVV10 energy over the start is positive and exceeds 80% of HSE06's at that top, and its highest counts as its top. Its own path wasn't relaxed.", "energy_by_image_meV_per_formula_unit": {"2": 21.4, "3": 34.7, "4": 37.3, "5": 33.5, "6": 34.4, "7": 42.2, "8": 45.3, "9": 41.0, "10": 26.7}}, "another_way": "In r²SCAN+rVV10 this band keeps an antipolar shift halfway, as the Pbcn structure does. A second band to the same state, begun by the tetragonal structure, has a barrier of 48.0 meV per formula unit. So this route's other values aren't for the lowest way to that state. It's also under the other routes' barriers to reversal.", "polarisation_uC_per_cm2": {"r²SCAN+rVV10": 44.3, "r²SCAN": 42.2, "PBEsol": 44.9, "LDA": 47.7}, "steepest_slope_as_a_field_there_and_back_MV_per_cm": {"r²SCAN+rVV10": [15.4, 15.2], "r²SCAN": [11.8, 12.1], "PBEsol": [15.0, 14.4]}, "reversed_state's_energy_meV_per_formula_unit": {"r²SCAN+rVV10": 4.6, "r²SCAN": 3.5, "PBEsol": 5.0, "LDA": 6.7}, "no_field": "In LDA the band takes another way, or is too irregular for one.", "antipolar_shift_near_halfway_A": {"r²SCAN+rVV10": 0.32, "r²SCAN": 0.34, "PBEsol": 0.31, "LDA": 0.05}, "r²SCAN+rVV10": {"polarisation_normal_to_the_film_uC_per_cm2": 25.2, "anions'_mean_travel_against_the_cations_A": 0.493, "effective_charge_of_an_anion_over_that_travel_e": -1.93, "images": {"charge_switched_uC_per_cm2": [0.0, 7.2, 15.1, 22.9, 30.1, 36.9, 44.4, 52.2, 58.5, 66.0, 74.1, 81.8, 88.7], "energy_meV_per_formula_unit": [0.0, 10.2, 34.7, 56.6, 67.7, 71.0, 72.9, 75.3, 72.5, 60.7, 38.5, 14.6, 4.6], "largest_force_left_eV_per_A": 0.03}}, "top": {"r²SCAN+rVV10": {"a_b_c_A": [5.458, 5.013, 5.157], "angles_deg": [91.2, 88.6, 89.7], "volume_per_cation_site_A3": 35.25, "by_element": {"Sc": {"coordination": 5.4, "bond_A": 2.086, "bader_charge_e": 2.12}, "Hf": {"coordination": 5.8, "bond_A": 2.087, "bader_charge_e": 2.73}, "O": {"coordination": 2.9, "bond_A": 2.089, "bader_charge_e": -1.37}}, "mean_anion_shifts_from_fluorite_A": {"tetragonal_along_a": 0.46, "polar_along_c": -0.045, "antipolar_along_c": 0.299}, "mean_stress_in_the_plane_GPa": 1.5}, "gap_eV": {"r²SCAN+rVV10": 4.21, "HSE06": 5.37}}}, "across the cation planes": {"motion": "The threefold oxygens go on through a plane of cations, by the Pbcm structure. That moves charge the opposite way to the other two routes.", "barrier_meV_per_formula_unit": {"r²SCAN+rVV10": 176.7, "r²SCAN": 186.6, "PBEsol": 173.9, "LDA": 174.9, "HSE06": 201.8}, "polarisation_uC_per_cm2": {"r²SCAN+rVV10": 70.6, "r²SCAN": 71.9, "PBEsol": 70.1, "LDA": 69.6}, "steepest_slope_as_a_field_there_and_back_MV_per_cm": {"r²SCAN+rVV10": [19.4, 19.0], "r²SCAN": [19.7, 19.5], "PBEsol": [19.5, 19.1], "LDA": [20.5, 20.5]}, "reversed_state's_energy_meV_per_formula_unit": {"r²SCAN+rVV10": -3.6, "r²SCAN": -3.4, "PBEsol": -3.7, "LDA": -4.0}, "r²SCAN+rVV10": {"polarisation_normal_to_the_film_uC_per_cm2": 40.1, "anions'_mean_travel_against_the_cations_A": 0.747, "effective_charge_of_an_anion_over_that_travel_e": -2.03, "images": {"charge_switched_uC_per_cm2": [0.0, 8.2, 19.5, 33.7, 50.5, 69.2, 88.8, 106.5, 121.3, 132.9, 141.1], "energy_meV_per_formula_unit": [0.0, 10.2, 46.6, 104.2, 156.0, 176.3, 156.4, 105.8, 48.0, 7.8, -3.6], "largest_force_left_eV_per_A": 0.08}}, "top": {"r²SCAN+rVV10": {"a_b_c_A": [5.305, 5.006, 5.033], "angles_deg": [92.7, 91.6, 91.5], "volume_per_cation_site_A3": 33.35, "by_element": {"Sc": {"coordination": 5.3, "bond_A": 2.095, "bader_charge_e": 2.1}, "Hf": {"coordination": 6.1, "bond_A": 2.123, "bader_charge_e": 2.72}, "O": {"coordination": 3.1, "bond_A": 2.11, "bader_charge_e": -1.36}}, "mean_anion_shifts_from_fluorite_A": {"tetragonal_along_a": 0.34, "polar_along_c": 0.608, "antipolar_along_c": 0.609}, "mean_stress_in_the_plane_GPa": 7.2}, "gap_eV": {"r²SCAN+rVV10": 3.85, "HSE06": 4.95}}}}, "easiest_uniform_route": {"r²SCAN+rVV10": "with the layers changing roles", "note": "r²SCAN+rVV10 counts the second band with the layers changing roles. The other methods have only the first bands."}, "lowest_free_path_found": {"search": "PET-MAD relaxed 14 paths, towards 3 reversed states. The one that was kept, by its r²SCAN+rVV10 top, began as the route across the cation planes, taken by single rows of oxygen. It has 9 high summits in PET-MAD, of which r²SCAN+rVV10 refined 1. No path began from the second, lower band with the layers changing roles, which might have led to a lower one.", "barrier_meV_per_formula_unit": {"r²SCAN+rVV10": 26.2, "r²SCAN": 23.6, "PBEsol": 18.8, "LDA": 22.3, "HSE06": 29.2}, "PET-MAD": {"deepest_well_on_the_way_under_both_polar_states_meV_per_formula_unit": 43}, "r²SCAN+rVV10": {"barrier_eV_per_cell": 0.84, "barrier_over_the_lowest_uniform_one": 0.55, "rows_of_oxygen_at_the_top": {"under a fifth of the way": 3, "on their way": 5, "over four fifths of the way": 0}}, "top": {"r²SCAN+rVV10": {"a_b_c_A": [5.297, 5.009, 5.094], "angles_deg": [92.0, 91.0, 91.6], "volume_per_cation_site_A3": 33.75, "by_element": {"Sc": {"coordination": 6.2, "bond_A": 2.134, "bader_charge_e": 2.11}, "Hf": {"coordination": 6.6, "bond_A": 2.129, "bader_charge_e": 2.72}, "O": {"coordination": 3.4, "bond_A": 2.127, "bader_charge_e": -1.36}}, "mean_anion_shifts_from_fluorite_A": {"tetragonal_along_a": 0.311, "polar_along_c": 0.521, "antipolar_along_c": 0.519}, "mean_stress_in_the_plane_GPa": 3.3}, "gap_eV": {"r²SCAN+rVV10": 4.24, "HSE06": 5.44}}}, "changes": {"from": "HfO2 with Sc on 6.25% of the cation sites and compensating vacancies on 1.56% of the O sites, as a (111) film at 0% biaxial strain", "the barrier to uniform reversal by the tetragonal structure, in meV per formula unit": {"r²SCAN+rVV10": -13.8, "r²SCAN": -16.2, "PBEsol": -12.9, "LDA": -10.2, "HSE06": -9.5, "methods_agree_on_the_sign": "yes"}, "the barrier to uniform reversal with the layers changing roles, in meV per formula unit": "Not compared, as the two cases' bands pass by different structures halfway.", "the barrier to uniform reversal across the cation planes, in meV per formula unit": {"r²SCAN+rVV10": 8.3, "r²SCAN": 8.0, "PBEsol": 6.3, "LDA": 7.4, "HSE06": 8.5, "methods_agree_on_the_sign": "yes"}, "the barrier on the lowest free path found, in meV per formula unit": {"r²SCAN+rVV10": -17.9, "r²SCAN": -19.0, "PBEsol": -20.9, "LDA": -20.5, "HSE06": -11.0, "methods_agree_on_the_sign": "yes"}, "the polarisation that reverses by the tetragonal structure, in μC/cm²": {"r²SCAN+rVV10": -5.1, "r²SCAN": -5.6, "PBEsol": -5.0, "LDA": -4.4, "methods_agree_on_the_sign": "yes"}, "the polarisation that reverses across the cation planes, in μC/cm²": {"r²SCAN+rVV10": 3.1, "r²SCAN": 3.4, "PBEsol": 2.9, "LDA": 2.6, "methods_agree_on_the_sign": "yes"}}, "r²SCAN+rVV10_structure_at_the_top_by_the_tetragonal_structure": {"cell_A": [[10.45, -0.069, -0.188], [-0.207, 10.169, -0.188], [-0.207, -0.069, 10.125]], "fractional_positions": {"Sc": "0.9898 0.0106 0.0327; 0.2467 0.5127 0.2840", "Hf": "0.9934 0.0036 0.5255; 0.0176 0.2526 0.2691; 0.9977 0.2567 0.7776; 0.9981 0.5098 0.0318; 0.9953 0.5002 0.5226; 0.0155 0.7569 0.2675; 0.0036 0.7550 0.7791; 0.2540 0.9975 0.2677; 0.2530 0.9872 0.7606; 0.2335 0.2299 0.0056; 0.2379 0.2404 0.5239; 0.2523 0.4950 0.7680; 0.2464 0.7410 0.0189; 0.2407 0.7388 0.5257; 0.4890 0.0079 0.0237; 0.4946 0.0075 0.5270; 0.5098 0.2458 0.2797; 0.5070 0.2572 0.7695; 0.5059 0.5108 0.0136; 0.4926 0.5063 0.5186; 0.5062 0.7478 0.2724; 0.5118 0.7569 0.7654; 0.7549 0.9969 0.2695; 0.7608 0.9990 0.7674; 0.7366 0.2438 0.0250; 0.7472 0.2404 0.5218; 0.7541 0.4962 0.2694; 0.7601 0.5053 0.7692; 0.7433 0.7506 0.0242; 0.7499 0.7406 0.5175", "O": "0.1450 0.1251 0.1495; 0.0984 0.1178 0.3946; 0.1459 0.1122 0.6445; 0.0927 0.1253 0.8986; 0.1121 0.3734 0.1329; 0.1602 0.3671 0.3903; 0.0909 0.3607 0.6329; 0.1571 0.3641 0.8790; 0.1472 0.6289 0.1499; 0.0999 0.6212 0.3987; 0.1474 0.6130 0.6483; 0.0981 0.6202 0.9000; 0.0985 0.8742 0.1340; 0.1692 0.8642 0.3829; 0.0955 0.8619 0.6307; 0.1660 0.8557 0.8757; 0.3899 0.1504 0.1388; 0.3517 0.1368 0.3959; 0.3943 0.1282 0.6492; 0.3400 0.1099 0.8975; 0.4101 0.3956 0.3568; 0.3457 0.3800 0.6332; 0.4003 0.3670 0.9031; 0.3964 0.6092 0.1459; 0.3554 0.6427 0.3991; 0.3968 0.6266 0.6472; 0.3512 0.6192 0.8981; 0.3446 0.8862 0.1291; 0.4193 0.8963 0.3715; 0.3512 0.8785 0.6290; 0.4129 0.8763 0.8814; 0.6406 0.1164 0.1480; 0.6025 0.1134 0.3978; 0.6461 0.1250 0.6495; 0.5890 0.1288 0.8992; 0.5799 0.3651 0.1309; 0.6642 0.3571 0.3779; 0.5902 0.3678 0.6259; 0.6565 0.3760 0.8824; 0.6498 0.6194 0.1447; 0.6008 0.6139 0.3933; 0.6484 0.6226 0.6441; 0.6020 0.6273 0.8923; 0.5893 0.8631 0.1278; 0.6662 0.8537 0.3746; 0.5988 0.8718 0.6299; 0.6643 0.8709 0.8813; 0.8880 0.1416 0.1492; 0.8496 0.1188 0.4036; 0.8965 0.1291 0.6467; 0.8403 0.1474 0.8898; 0.8423 0.3919 0.1244; 0.9101 0.3773 0.3781; 0.8433 0.3826 0.6332; 0.9119 0.4012 0.8781; 0.8972 0.6358 0.1472; 0.8505 0.6185 0.4005; 0.8994 0.6283 0.6465; 0.8506 0.6444 0.8938; 0.8449 0.8887 0.1314; 0.9131 0.8779 0.3814; 0.8467 0.8832 0.6286; 0.9144 0.8998 0.8744"}}, "notes_on_the_results": {"doubts": ["In LDA the band with the layers changing roles settled on another way than in r²SCAN+rVV10, so its top (43.9 meV per formula unit) isn't counted as this route's barrier.", "In PET-MAD the free path passes through a structure 43 meV per formula unit below both polar states. The barrier that is given counts from the start, and the climb out of that structure is larger."]}, "run_times": ["tighter r²SCAN+rVV10 relaxations of the phases in our DFT code, 6 runs (95 atoms): 57 to 164 s each on 8 vCPUs (AMD EPYC 9755, Intel Xeon).", "one route's r²SCAN+rVV10 relaxations and elastic bands in our DFT code, with starts and steps from PET-MAD, 5 runs (95 atoms): 703 to 1,911 s each on 8 vCPUs (AMD EPYC 9755).", "a search for paths with PET-MAD, and its r²SCAN+rVV10 saddles in our DFT code, 2 runs (95 atoms): 1,503 to 2,152 s each on 16 vCPUs (AMD EPYC 9755, Intel Xeon 6975P-C).", "r²SCAN+rVV10 single points in our DFT code, with a search for lower electronic states and Bader charges (95 atoms): 2,161 s on 8 vCPUs (AMD EPYC 9755).", "the phases, bands and saddle relaxed again in r²SCAN, in our DFT code, with steps from PET-MAD (95 atoms): 1,914 s on 8 vCPUs (AMD EPYC 9755).", "tighter r²SCAN relaxations of the phases in our DFT code (95 atoms): 294 s on 8 vCPUs (AMD EPYC 9755).", "r²SCAN single points in our DFT code, with a search for lower electronic states (95 atoms): 982 s on 8 vCPUs (AMD EPYC 9755).", "the phases, bands and saddle relaxed again in PBEsol, in our DFT code, with steps from PET-MAD (95 atoms): 1,526 s on 8 vCPUs (AMD EPYC 9755).", "tighter PBEsol relaxations of the phases in our DFT code (95 atoms): 222 s on 8 vCPUs (AMD EPYC 9755).", "PBEsol single points in our DFT code, with a search for lower electronic states (95 atoms): 292 s on 8 vCPUs (AMD EPYC 9755).", "the phases, bands and saddle relaxed again in LDA, in our DFT code, with steps from PET-MAD (95 atoms): 2,197 s on 8 vCPUs (AMD EPYC 9755).", "tighter LDA relaxations of the phases in our DFT code (95 atoms): 220 s on 8 vCPUs (AMD EPYC 9755).", "LDA single points in our DFT code, with a search for lower electronic states (95 atoms): 292 s on 8 vCPUs (AMD EPYC 9755).", "HSE06 single points in our DFT code, with a search for lower electronic states, 2 runs (95 atoms): 78 to 80 s each on one H100.", "r²SCAN+rVV10 single points in our DFT code, with a search for lower electronic states and Berry phases (95 atoms): 3,417 s on 8 vCPUs (AMD EPYC 9755).", "r²SCAN single points in our DFT code, with a search for lower electronic states and Berry phases (95 atoms): 2,699 s on 8 vCPUs (AMD EPYC 9755).", "PBEsol single points in our DFT code, with a search for lower electronic states and Berry phases (95 atoms): 690 s on 8 vCPUs (AMD EPYC 9755).", "LDA single points in our DFT code, with a search for lower electronic states and Berry phases (95 atoms): 642 s on 8 vCPUs (AMD EPYC 9755).", "r²SCAN+rVV10 single points in our DFT code, with a search for lower electronic states (95 atoms): 216 s on 8 vCPUs (AMD EPYC 9755)."]}